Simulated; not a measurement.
{"formula": "Ba5Ta4O15", "space_group": "P-3m1", "property": "the electronic and static permittivities, Born charges and optical vibrations at Γ", "method": {"name": "the dielectric response, starting from the crystal as relaxed in LDA", "program": "our DFT code", "run_in": "LDA", "as_run": ["Our DFT code calculated the response to a field and the vibrations at Γ by perturbation theory in LDA, for the relaxed crystal. The k-mesh may be coarse for the vibrations. It wasn't refined further, since a small error in their forces would change the static permittivity by under 4%."], "by_quantity": ["birefringence: LDA, of the electrons alone, at long wavelengths; in size", "refractive index: LDA, of the electrons alone, at long wavelengths"], "in_general": "Perturbation theory gives the electronic permittivity and, except in most magnets, the Born charges. Where it can't take the ground state's functional, another stands in. Harmonic vibrations give the ions' part. Against measurements, r²SCAN's electronic permittivity was typically 5% off (HSE06's 2%), at worst 31% high or 66% low, and the top frequency 3%. Across 120 crystals, r²SCAN's static permittivity was typically 4% off below 20, and 21% above. Our DFT code gives the electrons' response and force constants. A repeat uses VASP. Our own scripts take slopes where runs give only forces or Berry phases, impose symmetry and sum rules, find the modes, and apply Gonze and Lee's formulas."}, "notes": ["Our DFT code calculated the response to a field and the vibrations at Γ by perturbation theory in LDA, for the relaxed crystal. The k-mesh may be coarse for the vibrations. It wasn't refined further, since a small error in their forces would change the static permittivity by under 4%."], "structure": {"cell": {"a": 5.712, "c": 11.631}, "sites": [["Ba", "1a", 0, 0, 0], ["Ba", "2d", "1/3", "2/3", 0.2134], ["Ba", "2d", "1/3", "2/3", 0.5675], ["Ta", "2c", 0, 0, 0.315], ["Ta", "2d", "1/3", "2/3", 0.8958], ["O", "3e", 0.5, 0, 0], ["O", "6i", 0.1656, 0.8344, 0.3881], ["O", "6i", 0.1672, 0.8328, 0.808]], "relaxed_in": "LDA", "starting_structure": "a measured one from the Crystallography Open Database"}, "values": {"electronic_permittivity": 4.89, "static_permittivity": 34.7, "refractive_index": 2.211, "birefringence": 0.111, "lowest_optical_vibration_at_Γ_in_cm⁻¹": 70, "highest_vibration_at_Γ_without_the_longitudinal_shift_in_cm⁻¹": 868, "highest_vibration_at_Γ_with_the_longitudinal_shift_in_cm⁻¹": 870}, "notes_on_the_results": {"notes": ["Electronic permittivity ε∞, with the ions held: 5.05 in the plane of a and b and 4.56 along c, with a mean of 4.89. Well below the gap and above the vibrations, the mean gives a refractive index of 2.211, and the birefringence is 0.111, with the lower index for a field along c.", "Born charges in e, as means over directions, with their range over an element's sites: Ba +2.69 to +3.14, Ta +5.80 to +7.12, O −2.99 to −2.44.", "Static permittivity, with the ions free and the cell held: 43.0 in the plane of a and b and 18.2 along c, with a mean of 34.7. Of the 29.8 that the ions add to the mean, 10.1 comes from the vibration at 199 cm⁻¹ (kinetic energy 58% O and 40% Ta), 5.38 from that at 70 cm⁻¹ (75% Ba and 16% Ta) and 4.66 from that at 137 cm⁻¹ (62% Ba, 20% O and 18% Ta). The polar vibrations' mean frequency, weighted by what each adds and taken over inverse squares, is 124 cm⁻¹.", "Optical vibrations at Γ, without the longitudinal shift, run from 70 to 868 cm⁻¹, and number 69. The lowest one's kinetic energy is 75% Ba and 16% Ta, and the highest one's 99% O. With the field that a long polar wave brings, the highest frequency in any direction is 870 cm⁻¹."]}, "run_times": {"this_calculation": ["Our DFT code, LDA DFPT Γ-point phonons, permittivity and Born charges with their ground state (24 atoms, 36 k-points, further k-points of its own for the field's response): 37 s on 16 vCPUs (AMD EPYC)."]}}